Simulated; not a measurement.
{"what": "The passage of one W atom through monolayer 1H-MoTe₂ with one Te vacancy in the upper face.", "series": ["Metals through monolayer 1H-MoTe₂ with one Te vacancy in the upper face (the metal changes)", "W through openings in monolayer 1H-MoTe₂ (the opening changes)", "W through sheets with one chalcogen vacancy in the upper face (the sheet changes)"], "method": "Plane-wave PAW DFT in our DFT code, with a smooth cutoff about 450 eV, Gaussian smearing of 0.01 eV, a dipole correction and a search for lower electronic states at each minimum and top. Structures, and every value that names no other method, are from r²SCAN+rVV10 on Γ alone, at its own lattice constant. The values of HSE06+rVV10, rev-vdW-DF2, RPBE are single points at those structures, and not their own minima or saddles. HSE06's rVV10 has our DFT code's own fitted damping. RPBE has no dispersion. Each value under energies includes the change that r²SCAN+rVV10 gave on a Γ-centred 3×3 k-mesh. The periodic cell is neutral, with one guest, and the sheet free-standing, with no substrate, metal film or field. Energies are static, with no zero-point or thermal terms, and with collinear spin and no spin–orbit coupling.", "search": "The learned potential PET-MAD-S 1.6 proposed the structures: it dropped the atom on up to ten spots of each face (or of one, where they're alike) and put it at 16 random places in the sheet, all within 2.6 Å of the defect's middle, and relaxed 15 ways through, of which 2 had their minima relaxed in DFT. The minima and tops given here were then relaxed in r²SCAN+rVV10, with every atom free and the cell fixed, the tops by a climbing elastic band. The atom was also dropped into the widest channel, and straight over the potential's best landing, in r²SCAN+rVV10 itself. The path is the lowest over all those hops, which may be joined through copies by symmetry. Hops that looked far lower than the highest weren't climbed. No path was tried on which the atom stays behind in place of one of the sheet's, so a lower route may exist. The landings and the path were chosen on the coarser k-mesh. In choosing the deepest minimum, two more within 0.15 eV of the lowest were also compared on the finer one.", "lab_check": "The barriers are unchecked, as we found no measured one for a metal's passage through a known opening. Against related measurements, mostly on supported sheets or bulk crystals, r²SCAN+rVV10 missed two of our marks. Taking a top under the free atom's energy plus 0.3 eV as passable, it gave 4 of 5 reported outcomes (3 of them inferred with DFT's help), but not the only one that was blocked, Au at bilayer silica. For K on graphene it gave a binding 46% (0.46 eV) stronger, and a height just over 7% lower, than those on graphite, against marks of 25% and 7%. It met our marks on 6 bond lengths in graphene's holes (1.2% off on average; 4 are EXAFS fits of N-doped carbon powders) and on adatoms' sites and magnetism (5 of 6 right, but not Co's site).", "known_errors": "The search can miss a lower path or minimum. A second one, with other random starts and twice the effort, moved 5 of 58 random cases' barriers by over 0.1 eV: one down by 0.4 eV (53%), and four up by 8 to 14%. Another learned potential led DFT to a barrier over 0.1 eV lower in 2 of 27 (by 4 to 5%), and to such a deeper minimum in 1 of 28 (by 7% of its binding). Cells about twice as large moved 10 barriers by 0.05 eV on average (1.5% of their mean, but 45% of the smallest), and their binding energies by up to 7%, though the cases that depend most on the k-mesh weren't among them. In 4 cases VASP, on the same structures, differed by up to 0.02 eV in the barrier (at most 8%) and up to 0.13 eV in the binding energy (29% of that one).", "definitions": "A minimum counts if the guest has pulled none of the sheet's atoms from its place and lies within 3.4 Å of the defect's axis, or else only where no other was found. A landing is the lowest such one that an atom dropped from that side relaxed into, which can lie within the sheet, or at which the proposed paths stopped at over 2.3 Å from the middle on that side, if the way from there has the same top. A barrier is the path's top over that landing, so it leaves out the energy to get away again afterwards. The binding energy is the free atom's and the empty sheet's, less that of the deepest minimum that counts, which needn't lie on the path. A height is over the sheet's middle plane, as that lies about the atom. The solid metal is bcc W.", "empty_sheet": {"cell": "Mo21Te41", "unstrained_lattice_constant_A": 3.54, "faces_are_alike": false, "widest_straight_channel_radius_to_the_nuclei_A": 1.93, "cell_moment_muB": {"r²SCAN+rVV10": 0.0, "HSE06+rVV10": 0.0, "rev-vdW-DF2": 0.0, "RPBE": 0.0}, "highest_filled_and_lowest_empty_level_from_the_upper_vacuum_eV": {"r²SCAN+rVV10": [-5.1, -4.12], "HSE06+rVV10": [-5.35, -3.97]}, "about": "This is the lowest form that was found from starts near the plain cut. One whose atoms have hopped to other sites could be lower.", "largest_move_as_the_opening_relaxed_A": 0.22}, "free_atom_moment_muB": {"r²SCAN+rVV10": 6.0, "HSE06+rVV10": 6.0, "rev-vdW-DF2": 6.0, "RPBE": 6.0}, "outcome": "On the way from below the atom meets a trap, out of which it has to climb about 2.3 eV in r²SCAN+rVV10, more than the barrier from that side. A negative barrier means that those single points put the top's structure under the landing's, so that they show no barrier at that structure. In r²SCAN+rVV10 the cell's moment is 0 μB at the upper landing and 4 at the top, so the barrier assumes that the spin changes freely on the way.", "energies": {"barrier_from_above_eV": {"r²SCAN+rVV10": 4.52, "HSE06+rVV10": 4.33, "rev-vdW-DF2": 4.98, "RPBE": 4.57}, "barrier_from_below_eV": {"r²SCAN+rVV10": 0.12, "HSE06+rVV10": -0.21, "rev-vdW-DF2": 0.19, "RPBE": 0.29}, "binding_energy_eV": {"r²SCAN+rVV10": 6.12, "HSE06+rVV10": 6.44, "rev-vdW-DF2": 6.6, "RPBE": 5.37}, "top_over_the_free_atom_eV": {"r²SCAN+rVV10": -1.6, "HSE06+rVV10": -2.11, "rev-vdW-DF2": -1.62, "RPBE": -0.81}, "deepest_minimum_over_the_solid_metal_eV": {"r²SCAN+rVV10": 2.24}, "top_over_the_solid_metal_eV": {"r²SCAN+rVV10": 6.76}, "deepest_minimum_over_an_adatom_on_the_perfect_sheet_eV": {"r²SCAN+rVV10": -4.47, "HSE06+rVV10": -4.75, "rev-vdW-DF2": -4.85, "RPBE": -4.31}, "top_over_an_adatom_on_the_perfect_sheet_eV": {"r²SCAN+rVV10": 0.05, "HSE06+rVV10": -0.42, "rev-vdW-DF2": 0.14, "RPBE": 0.26}}, "agreement": {"barrier_from_above": "The 4 functionals span 0.65 eV (14% of r²SCAN+rVV10's value), and agree on the sign.", "binding_energy": "The 4 functionals span 1.23 eV (20% of r²SCAN+rVV10's value), and agree on the sign.", "top_over_the_free_atom": "The 4 functionals span 1.30 eV (81% of r²SCAN+rVV10's value), and agree on the sign."}, "rates": {"about": "log₁₀ of the passages a second of an atom at the upper landing, by Arrhenius's law with an assumed, and not calculated, attempt frequency of 10¹³ per second. It leaves out getting away on the far side, and the atom's leaving by easier ways.", "at_100_C": {"r²SCAN+rVV10": -48.0, "HSE06+rVV10": -45.5, "rev-vdW-DF2": -54.3, "RPBE": -48.7, "spread_in_decades": 8.8}, "at_400_C": {"r²SCAN+rVV10": -20.8, "HSE06+rVV10": -19.4, "rev-vdW-DF2": -24.3, "RPBE": -21.2, "spread_in_decades": 4.9}}, "landing_from_above": {"height_A": 1.02, "nearest_neighbours_A": {"Mo": [2.44, 2.44, 2.76], "Te": [2.77, 2.92, 2.94]}, "guest_hirshfeld_moment_muB": 0.0, "guest_bader_charge_e": 0.34, "largest_move_of_a_sheet_atom_A": 0.52, "cell_moment_muB": {"r²SCAN+rVV10": 0.0, "HSE06+rVV10": 0.0, "rev-vdW-DF2": 0.0, "RPBE": 0.0}, "highest_filled_and_lowest_empty_level_from_the_upper_vacuum_eV": {"r²SCAN+rVV10": [-4.78, -4.2], "HSE06+rVV10": [-5.05, -4.1]}}, "landing_from_below": {"height_A": -3.31, "nearest_neighbours_A": {"Te": [2.65, 2.66, 2.66], "Mo": [3.27]}, "guest_hirshfeld_moment_muB": 3.8, "guest_bader_charge_e": 0.37, "largest_move_of_a_sheet_atom_A": 0.2, "cell_moment_muB": {"r²SCAN+rVV10": 6.0, "HSE06+rVV10": 6.0, "rev-vdW-DF2": 6.0, "RPBE": 6.0}, "highest_filled_and_lowest_empty_level_from_the_upper_vacuum_eV": {"r²SCAN+rVV10": [-4.69, -4.2], "HSE06+rVV10": [-5.06, -4.27]}}, "top_of_the_path": {"height_A": -2.91, "nearest_neighbours_A": {"Te": [2.63, 2.63, 2.66], "Mo": [2.78]}, "guest_hirshfeld_moment_muB": 3.2, "guest_bader_charge_e": 0.42, "largest_move_of_a_sheet_atom_A": 0.49, "cell_moment_muB": {"r²SCAN+rVV10": 4.0, "HSE06+rVV10": 4.0, "rev-vdW-DF2": 4.0, "RPBE": 4.0}, "highest_filled_and_lowest_empty_level_from_the_upper_vacuum_eV": {"r²SCAN+rVV10": [-4.74, -4.18], "HSE06+rVV10": [-5.07, -4.02]}, "energy_of_bending_the_sheet_alone_eV": 1.05}, "path": {"about": "From above to below, in r²SCAN+rVV10, without the finer mesh. Energies count from the landing from above, and the images' include the smearing's entropy.", "steps": [{"minimum_eV": 0.0, "height_A": 1.02, "nearest_neighbours_A": {"Mo": [2.44, 2.44, 2.76], "Te": [2.77, 2.92, 2.94]}}, {"hop": "not climbed, as it looked far lower than the highest"}, {"minimum_eV": 0.17, "height_A": 0.09, "nearest_neighbours_A": {"Mo": [2.47, 2.47, 2.55], "Te": [2.7, 2.73, 2.73, 2.84, 2.84]}}, {"hop": "climbed", "top_eV": 0.67, "images_height_A": [0.09, -0.14, -0.27, -0.19, -0.02], "images_eV": [0.17, 0.67, 0.22, 0.18, -0.01], "images_cell_moment_muB": [0.0, 0.0, 0.0, 0.0, 0.0]}, {"minimum_eV": -0.01, "height_A": -0.02, "nearest_neighbours_A": {"Mo": [2.6, 2.66, 2.66], "Te": [2.68, 2.69, 2.75, 2.86, 2.93]}}, {"hop": "climbed", "top_eV": 2.23, "images_height_A": [-0.02, -0.76, -0.86, -0.78, -0.73, -0.55, -0.79, -0.09, -1.04], "images_eV": [-0.01, 0.61, 1.89, 1.63, 2.25, 1.16, 1.19, 0.36, 0.0], "images_cell_moment_muB": [0.0, 0.0, 2.0, 0.0, 0.0, 0.0, 0.0, 0.0, 0.0], "its_dips_relaxed": [{"minimum_eV": 1.18, "height_A": -1.09, "nearest_neighbours_A": {"Te": [2.53, 2.81], "Mo": [2.58, 2.59, 2.68]}}]}, {"minimum_eV": 0.0, "height_A": -1.04, "nearest_neighbours_A": {"Mo": [2.44, 2.44, 2.76], "Te": [2.78, 2.92, 2.94]}}, {"hop": "climbed", "top_eV": 4.53, "images_height_A": [-1.04, -0.76, -1.25, -2.59, -2.91, -3.31], "images_eV": [0.0, 0.57, 1.73, 3.74, 4.53, 4.41], "images_cell_moment_muB": [0.0, 0.0, 2.0, 2.0, 4.0, 6.0]}, {"minimum_eV": 4.41, "height_A": -3.31, "nearest_neighbours_A": {"Te": [2.65, 2.66, 2.66], "Mo": [3.27]}}], "crosses_this_far_from_the_axis_A": 1.8}, "structures": {"about": "Cartesian positions in Å, from r²SCAN+rVV10, of the guest and of 24 of the sheet's atoms about its way.", "cell": [[15.928, 3.065, 0.0], [-10.619, 12.261, 0.0], [0.0, 0.0, 18.0]], "empty": ["Mo -1.62 0.94 -0.09", "Te 0.00 0.00 -2.02", "Te -1.71 2.95 1.76", "Te -1.78 3.03 -1.82", "Mo 3.49 -2.02 -0.03", "Te 5.26 -3.04 1.79", "Mo 1.62 0.93 -0.09", "Te 3.41 0.00 1.76", "Te 3.51 0.03 -1.82", "Mo 0.00 4.03 -0.03", "Te 1.71 2.94 1.76", "Te 1.78 3.02 -1.81", "Mo -1.76 -5.09 0.01", "Te -0.01 -6.11 1.82", "Te 0.00 -6.14 -1.76", "Mo -3.49 -2.02 -0.03", "Te -1.70 -2.95 1.76", "Te -1.73 -3.06 -1.82", "Te -3.40 0.01 1.76", "Te -3.51 0.03 -1.81", "Mo 1.75 -5.08 0.02", "Mo -0.01 -1.87 -0.09", "Te 1.69 -2.94 1.76", "Te 1.72 -3.06 -1.81"], "landing_from_above": ["W -0.61 -0.36 0.99", "Mo -1.93 1.33 -0.19", "Te -0.11 -0.07 -1.73", "Te -1.80 3.13 1.79", "Te -1.79 3.28 -2.01", "Mo 3.51 -2.11 -0.03", "Te 5.31 -3.07 1.77", "Mo 1.64 0.94 0.05", "Te 3.40 -0.08 1.82", "Te 3.46 -0.01 -1.76", "Mo -0.08 4.10 -0.03", "Te 1.63 2.99 1.81", "Te 1.72 3.00 -1.76", "Mo -1.71 -5.07 0.01", "Te 0.06 -6.14 1.78", "Te 0.01 -6.17 -1.79", "Mo -3.53 -2.03 0.02", "Te -1.66 -2.97 1.81", "Te -1.81 -3.11 -1.86", "Te -3.41 0.04 1.81", "Te -3.60 -0.02 -1.86", "Mo 1.84 -5.16 -0.05", "Mo 0.20 -2.34 -0.19", "Te 1.82 -3.14 1.79", "Te 1.94 -3.21 -2.01"], "landing_from_below": ["W -0.01 -2.11 -3.47", "Mo -1.65 0.96 -0.11", "Te 0.00 0.14 -2.07", "Te -1.71 2.94 1.77", "Te -1.81 3.06 -1.81", "Mo 3.54 -1.99 -0.05", "Te 5.27 -3.03 1.80", "Mo 1.65 0.95 -0.11", "Te 3.41 0.01 1.76", "Te 3.54 0.05 -1.83", "Mo 0.00 4.03 -0.02", "Te 1.71 2.93 1.77", "Te 1.80 3.06 -1.80", "Mo -1.75 -5.13 0.00", "Te -0.01 -6.11 1.83", "Te 0.00 -6.18 -1.79", "Mo -3.54 -1.99 -0.05", "Te -1.68 -2.94 1.68", "Te -1.88 -3.15 -1.90", "Te -3.40 0.01 1.76", "Te -3.54 0.05 -1.82", "Mo 1.74 -5.12 0.00", "Mo 0.00 -1.92 -0.21", "Te 1.68 -2.94 1.68", "Te 1.87 -3.14 -1.90"], "top_of_the_path": ["W 0.00 -2.09 -3.15", "Mo -1.89 1.11 -0.10", "Te -0.01 0.16 -1.72", "Te -1.73 2.99 1.83", "Te -1.81 3.13 -1.85", "Mo 3.55 -1.99 -0.04", "Te 5.29 -3.05 1.78", "Mo 1.89 1.12 -0.10", "Te 3.45 -0.01 1.80", "Te 3.59 0.02 -1.88", "Mo 0.00 4.00 0.01", "Te 1.74 3.01 1.83", "Te 1.79 3.15 -1.86", "Mo -1.82 -5.11 -0.05", "Te 0.01 -6.07 1.74", "Te 0.01 -6.15 -1.79", "Mo -3.59 -1.98 -0.04", "Te -1.69 -2.95 1.63", "Te -2.07 -3.19 -1.98", "Te -3.47 0.00 1.80", "Te -3.62 0.02 -1.87", "Mo 1.84 -5.12 -0.04", "Mo 0.03 -2.27 -0.38", "Te 1.71 -2.99 1.65", "Te 2.07 -3.21 -1.97"]}, "run_times": ["relaxation with r²SCAN+rVV10 in our DFT code (3 atoms): 9 s on 8 vCPUs (AMD EPYC).", "starting structures, relaxed by the learned potential PET-MAD-S 1.6 (62 atoms): 33 s on 4 vCPUs (AMD EPYC).", "r²SCAN+rVV10 relaxations in our DFT code, with searches for lower electronic states, 32 runs (62 to 63 atoms): 121 to 2,250 s each on 16 vCPUs (AMD EPYC, Intel Xeon).", "a search for resting places and paths, by the learned potential PET-MAD-S 1.6 (63 atoms): 2,489 s on 8 vCPUs (AMD EPYC).", "r²SCAN+rVV10 climbing elastic band in our DFT code, with a search for lower electronic states at its top, 7 runs (63 atoms): 913 to 10,419 s each on 16 vCPUs (AMD EPYC, Intel Xeon).", "single points in our DFT code, with searches for lower electronic states, by r²SCAN+rVV10, rev-vdW-DF2, RPBE, 7 runs (1 to 63 atoms): 36 to 5,797 s each on 16 vCPUs (AMD EPYC, Intel Xeon).", "HSE06+rVV10 single point in our DFT code, started from r²SCAN+rVV10's, with searches for lower electronic states, 3 runs (1 to 63 atoms): 16 to 76 s each on one H200.", "HSE06+rVV10 single point in our DFT code, started from r²SCAN+rVV10's, with searches for lower electronic states, 2 runs (63 atoms): 84 to 110 s each on one H100.", "single points in our DFT code, with searches for lower electronic states, by r²SCAN+rVV10 (62 atoms): 506 s on 16 vCPUs (AMD EPYC).", "r²SCAN+rVV10 relaxation of the solid metal in our DFT code (1 atoms): 9 s on 8 vCPUs (AMD EPYC)."]}